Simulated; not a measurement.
{"formula": "LaRhO3", "space_group": "Pnma", "property": "band gap's change with temperature", "method": {"name": "the non-adiabatic theory of Allen, Heine and Cardona, with r²SCAN's electrons and harmonic phonons from displaced atoms in a supercell, and a learned potential's thermal expansion", "program": "VASP 6.6.1, with our DFT code for the Born charges, the electronic permittivity and the expansion's effect on the gap; UPET 0.3.1 for the learned potentials; phonopy 4.13.0 to test the phonons; and our own scripts for the force constants, the longest polar waves, Fröhlich's estimate and the expansion", "known_error": "In our tests on tetrahedral group IV, III–V and II–VI semiconductors, 12 slopes near 300 K were typically 12% off measurement, mostly too gentle, and 15 zero-point shifts 40% off (most against the values in Miglio et al., arXiv:2011.12765), mostly too large in size, but other crystals may err far more: in LiH the method missed nearly all of the gap's measured fall from 0 to 300 K."}, "notes": ["Each shift, and each change of the cell, is from the static crystal, whose atoms are at rest. A band edge's shift is positive upward in energy. The edges' wave vectors are the ground state's, and a real or warm crystal may order its valleys otherwise. Excitons, spin–orbit coupling and the phonons' anharmonicity are left out.", "The thermal expansion is by the quasi-harmonic approximation to first order, in the learned potential PET-MAD, on a structure that the potential relaxed and DFT didn't. Its strains are put on the cell that is given, and DFT gives their effect on the gap.", "Such potentials' expansions are typically 10 to 20% off measurement, and sometimes far more, and they often err on which axis expands more.", "The phonons were calculated in one supercell, of 80 atoms and with one wave vector for its electrons, and interpolated to a mesh of 14×10×14, with a correction for longer polar waves.", "A broadening of the levels by 20 meV leaves the polar phonons' part of the slope unsure by about 20%, and usually too steep.", "r²SCAN puts the empty f bands of La too low, so its conduction edge may have more f character than the real one, and shift differently.", "Fröhlich's binding, αħω, is what the field of the polar phonons alone would give a carrier at its band edge, and is only for comparison. Its mass is the square of the mean of √m over directions and over the edge's bands, a polar phonon's energy from the edge.", "The gap at 300 K is the ground state's gap plus the shift, so it has that gap's error."], "caution": "The crystal's structure or ground state is in some doubt; see the notes after the results.", "structure": {"cell": {"a": 5.751, "b": 7.904, "c": 5.516}, "sites": [["La", "4c", 0.0616, 0.25, 0.4843], ["Rh", "4a", 0, 0, 0], ["O", "4c", 0.4759, 0.25, 0.5966], ["O", "8d", 0.2004, 0.5493, 0.6951]], "relaxed_in": "r²SCAN", "starting_structure": "a measured one from the Crystallography Open Database"}, "values": {"slope_at_300_K_meV_per_K": -0.27, "zero_point_shift_meV": -159, "shift_at_300_K_meV": -201, "change_from_0_to_300_K_meV": -42, "band_gap_at_300_K_in_r²SCAN_eV": 0.64, "by_vibrations_at_a_fixed_lattice": {"slope_at_300_K_meV_per_K": -0.38, "zero_point_shift_meV": -161, "shift_at_300_K_meV": -230}, "by_thermal_expansion": {"slope_at_300_K_meV_per_K": 0.11, "zero_point_shift_meV": 3, "shift_at_300_K_meV": 30}, "valence_edge_at_a_fixed_lattice": {"at": "Γ", "slope_at_300_K_meV_per_K": 0.17, "zero_point_shift_meV": 78, "shift_at_300_K_meV": 106}, "conduction_edge_at_a_fixed_lattice": {"at": "Γ", "slope_at_300_K_meV_per_K": -0.21, "zero_point_shift_meV": -83, "shift_at_300_K_meV": -124}, "frohlich_coupling": {"hole": 1.4, "electron": 1.8}, "frohlich_binding_meV": {"hole": 61, "electron": 76}, "frohlich_mass_m_e": {"hole": 2.0, "electron": 3.0}, "mean_electronic_permittivity": 9.7, "mean_static_permittivity": 21.0, "mean_polar_phonon_meV": 43, "mean_phonon_meV": 39, "rms_displacement_along_one_axis_pm": {"O": {"0 K": 5.6, "300 K": 8.3}, "Rh": {"0 K": 3.0, "300 K": 5.7}, "La": {"0 K": 3.3, "300 K": 7.3}}, "volume_change_in_a_learned_potential_percent": {"0 K": 0.54, "300 K": 0.78}, "axes_change_at_300_K_in_a_learned_potential_percent": {"a": -0.33, "b": 0.59, "c": 0.52}}, "measured": ["Measured: band gap 1.6 eV.", "Measured: band gap 1.35 eV."], "ground_state": {"method": "r²SCAN", "program": "our DFT code", "energy_above_hull_meV_per_atom": 0, "band_gap_eV": 0.84, "magnetic_order": "none"}, "notes_on_the_results": {"notes": ["A second learned potential, PET-OMat, gives its own expansion, likewise of a structure that it relaxed, which moves the gap by −10 meV at 0 K and −3 meV at 300 K, with a slope of +0.020 meV/K.", "Halving that mesh moves the shifts at 0 and 300 K by 3 and 3 meV, and the slope by 0.00 meV/K.", "In VASP's runs for the vibrations, the gap between the wave vectors of the ground state's edges is 0.84 eV before any shift.", "The remaining notes are on the crystal's structure and ground state.", "Learned potentials relaxed some other structures of this formula and put them higher, and DFT didn't calculate them, so one may still be lower.", "In our tests on compounds of Rh, Ir, Pd, Pt or Au with oxygen or a halogen, so narrow a gap in r²SCAN was typically 45 to 65% narrower than HSE06's, which may itself be too wide."]}, "run_times": {"this_property": ["Our DFT code, r²SCAN single point, 8 runs (20 atoms): from 22 s (96 k-points) to 38 s (150 k-points) on 4 vCPUs, summing to 4.6 min.", "Our DFT code, r²SCAN DFPT permittivity and Born charges with their ground state (20 atoms, 96 k-points, further k-points of its own for the field's response): 54 s on 16 vCPUs (AMD EPYC).", "The learned potential PET-MAD, relaxation, and quasi-harmonic phonons in supercells (20-atom unit cell): 7.4 min on 4 vCPUs (AMD EPYC).", "Our DFT code, r²SCAN single point with band energies, 7 runs (20 atoms, 96 k-points): from 8 s (bands at 47 k-points) to 12 s (bands at 48 k-points) on 16 vCPUs (AMD EPYC), summing to 64 s.", "Our DFT code, r²SCAN single point with band energies, 3 runs (20 atoms, 96 k-points, bands at 14 k-points): 13 s each on 4 vCPUs (Intel Xeon), summing to 39 s.", "The learned potential PET-OMat, relaxation, and quasi-harmonic phonons in supercells (20-atom unit cell): 4.7 min on 4 vCPUs (AMD EPYC)."]}}